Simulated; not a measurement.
{"defect": "interstitial F", "place": "2.0 Å from the electrode's outer plane at interface 1", "stack": "amorphous SiO₂ between TiN(001) electrodes with 1.7 more O per nm²", "series": ["Interstitial F, in a stack of amorphous SiO₂ between TiN(001) electrodes with 1.7 more O per nm², by its depth", "Interstitials at interface 1, in a stack of amorphous SiO₂ between TiN(001) electrodes with 1.7 more O per nm², by the element", "Interstitial F at the interface, for amorphous SiO₂ between electrodes, by the electrode"], "model": "The clean cell has 266 atoms and an area of 116 Å², with sides of 10.8 and 10.8 Å. It repeats the electrode and the oxide with no vacuum, so it's a shorted capacitor with two interfaces, whose outer planes of metal are 20.8 Å apart. The electrode is 5 atomic planes of rock-salt TiN(001). It has r²SCAN's lattice. The oxide has 2 O atoms beyond its formula for each interface. The learned potential PET-MAD melted the oxide and cooled it over 19 ps to its bulk's density, with springs that kept the electrode whole, the silica fully bonded and the layers from mixing. r²SCAN took the lowest of 2 such stacks, tried 14 local disturbances on it (none of the last round lowered it by over 0.06 eV), and relaxed its atoms and period. It is one model, and a real interface has many structures. A barrier comes from a straight line through the oxide's inner potentials, extended towards the metal, though in a glass they can bend. ", "method": "Plane-wave PAW DFT, with waves that fade out about a cutoff of 510 eV and end at 561, a shifted 2×2×1 k-mesh and 0.2 eV of Gaussian smearing, extrapolated to none. The meta-GGA r²SCAN relaxed all the atoms. The screened hybrid HSE06, the meta-GGA LAK and the GGA PBEsol are single points on its structures. Each functional's last run had a search for lower electronic states, and a free spin unless a note says otherwise. A hybrid gives the oxide the widest gap of these, and is the least suited to the metal. The learned potential PET-MAD tried it in 14 voids of this region, and relaxed 27 more starts around the best. r²SCAN relaxed 3 of the resulting forms. Before r²SCAN's lowest form was chosen, another learned potential relaxed 64 distortions of the best so far, which gave no new form to try. The lattice is the clean stack's. Every formation energy includes r²SCAN's step to a 4×4×1 mesh, which is −0.01 eV. The oxide's band edges are its bulk's in the same functional, lined up by the potential at its inner atoms. A glass's lie in the tails of its bands. The cell is neutral, so any charge on the defect comes from the electrodes, whose Fermi level sets it. Every value is for this cell's 8.6 × 10¹³ defects per cm², with no correction to a lone defect. Inside the oxide that density favours smaller charges, lowers a positive defect's levels and raises a negative one's. No value has vibrations or temperature.", "known_errors": "Against 10 measured barriers for electrons, in stacks with stoichiometric interfaces, HSE06 was 1.34 eV off on average (42% of their size), mostly too low. That failed our check, as it did no better between like cases than predicting no change. Against 8 measured barriers for electrons, in stacks with oxidised interfaces, HSE06 was 0.80 eV off on average (25% of their size), mostly too low. That failed our check, as it did no better between like cases than predicting no change. A defect's shift of the barrier had the measured sign in 9 of 9 cases in HSE06, as a median over sites, though 7 of those medians were under 0.1 eV. No formation energy or size of a shift was checked. Where this model's barriers differ from a real gate's, a defect inside the oxide can take another charge there, and its energy differs by about its charge times that. In r²SCAN, doubling the cell's area (at one k-point) lowered the formation energies of charged defects inside the oxide by 0.07 to 0.21 eV in HfO₂ (four cases, averaging 3.5% of their mean size) and by 0.4 to 0.5 eV in SiO₂ (three, 23%). It moved two in amorphous Al₂O₃ by −0.1 and +0.7 eV, the second of which had rebuilt the small cell's glass, and two at an interface by up to 0.06 eV. A harder search, from other random starts, agreed within 0.02 eV in 22 of 23 sampled cases, and lowered one O vacancy in a glass by 1.4 eV (23%). Both used only PET-MAD. Further starts from another learned potential lowered 5 of 50 cases by over 0.1 eV, by a median of 0.4 eV (19%) and up to 4.8, and the method says whether this case had those. No search annealed, so a lower form can still be missed, above all in a glass.", "conventions": "A formation energy exchanges atoms with F₂ molecules. Edges and peaks count from the Fermi level, and the near atoms' places from the defect, with z rising through the oxide from interface 1 to 2. The barrier runs from the Fermi level to the oxide's conduction edge. The bands' shift fades towards a far electrode because the two are shorted. The barrier's shift follows that of the bands back to the nearer interface, and a positive one raises the electrode's effective work function. A peak is one in the density of Kohn–Sham states on the oxide's atoms near the defect, between −5 and +2.8 eV, and isn't a charge transition level. An orbital of both spins that lay wholly on those atoms would count as two states.", "formation_energy_eV": {"HSE06": -4.65, "LAK": -4.81, "r²SCAN": -4.79, "PBEsol": -4.58}, "electron_barrier_of_the_clean_interface_eV": {"HSE06": 2.65, "LAK": 2.2, "r²SCAN": 2.47, "PBEsol": 2.19}, "shift_of_that_barrier_eV": {"HSE06": 0.29, "LAK": 0.28, "r²SCAN": 0.28, "PBEsol": 0.27}, "agreement_of_the_functionals": {"formation_energy": "the same sign in all, with a spread of 0.23 eV, or 5% of its mean size", "shift_of_the_barrier": "the same sign in all, with a spread of 0.02 eV, or 7% of its mean size"}, "relaxed_structure": {"r²SCAN": {"bonds_angstrom": {"F267": {"Si259": 1.74, "Ti124": 2.12}}, "new_bonds_between_host_atoms_angstrom": {"O208–Si259": 1.87}, "largest_move_of_a_host_atom_angstrom": {"within 5 Å": 0.66, "beyond": 0.19}, "near_atoms_angstrom": {"F267": [0.0, 0.0, 0.0], "Si259": [1.7, 0.38, 0.05], "Ti124": [-0.56, 0.06, -2.04], "N112": [1.58, 0.46, -1.86], "O236": [2.09, -1.41, 0.02], "O208": [1.26, 2.2, 0.12], "O142": [1.78, 0.56, 1.74], "N120": [-0.1, -2.0, -2.1], "N113": [-0.96, 2.19, -2.05], "O207": [-2.02, -2.54, -0.12], "Si239": [1.68, 2.18, 1.75], "Ti123": [1.94, -1.67, -2.09], "N121": [-2.61, -0.29, -2.03], "Ti117": [1.11, 2.66, -1.96], "O241": [3.44, 0.78, -0.11], "Ti128": [-2.19, -2.36, -1.97], "Si164": [3.01, -2.29, 1.03]}}}, "other_minima_without_the_electronic_search": {"r²SCAN": [{"eV_higher": 0.45, "bonded_to": "one Ti"}]}, "electrons": {"HSE06": {"oxide_edges_nearest_the_defect_in_the_clean_stack_eV": {"valence": -4.82, "conduction": 2.66}, "those_edges_as_the_layer_of_defects_shifts_them_eV": {"valence": -4.62, "conduction": 2.85}, "peaks_that_it_adds_in_that_gap": [{"eV": -4.42, "state": "filled", "states_on_the_near_atoms": 1.1, "mostly_on": ["O142", "O241"]}], "bader_electrons_gained_by_the_electrode": -0.73, "bader_charges": {"F267": -0.85, "Si259": 3.3, "Ti124": 2.02}, "their_changes_from_the_clean_stack": {"Si259": 0.04, "Ti124": 0.1}, "spin_on_the_near_atoms_muB": 0.0, "shift_of_the_oxide's_bands_eV_by_distance_from_that_interface": {"4 Å": 0.19, "8 Å": 0.18, "11 Å": 0.12, "14 Å": 0.08, "17 Å": 0.04}}, "LAK": {"oxide_edges_nearest_the_defect_in_the_clean_stack_eV": {"valence": -4.02, "conduction": 2.2}, "those_edges_as_the_layer_of_defects_shifts_them_eV": {"valence": -3.82, "conduction": 2.39}, "peaks_that_it_adds_in_that_gap": [{"eV": -3.61, "state": "filled", "states_on_the_near_atoms": 1.0, "mostly_on": ["O142", "O241"]}], "bader_electrons_gained_by_the_electrode": -0.73, "bader_charges": {"F267": -0.85, "Si259": 3.35, "Ti124": 2.02}, "their_changes_from_the_clean_stack": {"Si259": 0.03, "Ti124": 0.09}, "spin_on_the_near_atoms_muB": 0.0, "shift_of_the_oxide's_bands_eV_by_distance_from_that_interface": {"4 Å": 0.18, "8 Å": 0.18, "11 Å": 0.12, "14 Å": 0.08, "17 Å": 0.03}}, "r²SCAN": {"oxide_edges_nearest_the_defect_in_the_clean_stack_eV": {"valence": -3.89, "conduction": 2.47}, "those_edges_as_the_layer_of_defects_shifts_them_eV": {"valence": -3.7, "conduction": 2.67}, "peaks_that_it_adds_in_that_gap": [{"eV": -3.53, "state": "filled", "states_on_the_near_atoms": 1.5, "mostly_on": ["O142", "O241"]}], "bader_electrons_gained_by_the_electrode": -0.72, "bader_charges": {"F267": -0.84, "Si259": 3.32, "Ti124": 1.96}, "their_changes_from_the_clean_stack": {"Si259": 0.04, "Ti124": 0.09}, "spin_on_the_near_atoms_muB": 0.0, "shift_of_the_oxide's_bands_eV_by_distance_from_that_interface": {"4 Å": 0.19, "8 Å": 0.18, "11 Å": 0.12, "14 Å": 0.08, "17 Å": 0.03}}, "PBEsol": {"oxide_edges_nearest_the_defect_in_the_clean_stack_eV": {"valence": -3.44, "conduction": 2.19}, "those_edges_as_the_layer_of_defects_shifts_them_eV": {"valence": -3.26, "conduction": 2.37}, "peaks_that_it_adds_in_that_gap": [{"eV": -3.13, "state": "filled", "states_on_the_near_atoms": 1.5, "mostly_on": ["O142", "O241", "O236"]}], "bader_electrons_gained_by_the_electrode": -0.68, "bader_charges": {"F267": -0.82, "Si259": 3.22, "Ti124": 1.85}, "their_changes_from_the_clean_stack": {"Si259": 0.04, "Ti124": 0.09}, "spin_on_the_near_atoms_muB": 0.0, "shift_of_the_oxide's_bands_eV_by_distance_from_that_interface": {"4 Å": 0.18, "8 Å": 0.17, "11 Å": 0.11, "14 Å": 0.07, "17 Å": 0.03}}}, "run_times": ["survey of an interstitial's places with the learned potential PET-MAD (267 atoms): 187 s on 16 vCPUs (AMD EPYC).", "search of the defect's forms with the learned potential PET-MAD (267 atoms): 326 s on 16 vCPUs (AMD EPYC).", "relaxation with r²SCAN, 4 runs (266 to 267 atoms): 79 to 300 s each on 16 vCPUs (AMD EPYC).", "single point with r²SCAN, 4 runs (266 to 267 atoms): 369 to 1,040 s each on 16 vCPUs (AMD EPYC).", "relaxations with a learned potential, and not DFT (267 atoms): 13 s on one shared H100.", "single point with HSE06, 2 runs (266 to 267 atoms): 175 to 231 s each on one H200.", "single point with LAK, 2 runs (266 to 267 atoms): 733 to 1,518 s each on 16 vCPUs (AMD EPYC).", "single point with PBEsol, 2 runs (266 to 267 atoms): 420 to 832 s each on 16 vCPUs (AMD EPYC)."]}